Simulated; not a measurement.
{"formula": "TiMoRh6", "space_group": "P4/mmm", "property": "relaxed structure and formation energy", "method": {"name": "r²SCAN", "program": "dft", "known_error": "On alloys and other crystals with few anions or none in our tests, it missed measured formation enthalpies by 0.05 eV per atom and volumes by 1.5% on average. Its competing phases and elements may have used any of our builds. Put on one zero, their energies agreed within 0.13 meV per atom in nine of ten, but about one magnetic run in fifty ended in another state."}, "notes": ["A learned potential took the relaxation's first steps, and DFT finished it. No distortion of lower symmetry was looked for, except any that an order of spins or orbitals brings, so the crystal may be unstable against one.", "The hull is built from a list of measured and predicted phases of these elements, in the same method. Most of those were relaxed by a learned potential and then loosely by DFT, which in a few left the potential's cell as it was.", "In our tests the cohesive energies of 22 transition metals missed by 0.4 eV per atom on average, and a compound carries its elements' errors in proportion.", "The states at the Fermi level are averaged over about 0.1 eV.", "A label such as Rh1 counts that element's sites, in the structure's order.", "The formation energy is relative to ω-Ti (lower in r²SCAN than its usual form), bcc Mo and fcc Rh.", "Our list of phases has no other structure of this formula, so none was compared."], "values": {"formation_energy_eV_per_atom": -0.478, "energy_above_hull_meV_per_atom": 0, "cohesive_energy_eV_per_atom": 5.85, "band_gap_eV": 0.0, "states_at_fermi_level_per_eV_per_atom": 0.5, "unenhanced_sommerfeld_coefficient_mJ_per_K2_per_mol_of_atoms": 1.17, "density_g_per_cm3": 11.31, "volume_Å3_per_atom": 13.97, "magnetic_order": "none", "dimensions_of_bonding": 3, "is_polar": false, "nearest_neighbours_Å": {"Rh–Rh": 2.68, "Mo–Rh": 2.69, "Ti–Rh": 2.7}, "neighbours": {"Ti": "12 Rh (4 at 2.70 and 8 at 2.72 Å) [cuboctahedron]", "Mo": "12 Rh (8 at 2.69 and 4 at 2.70 Å) [cuboctahedron]", "Rh1": "2 Ti at 2.70 Å, 2 Mo at 2.70 Å and 8 Rh at 2.70 Å [cuboctahedron]", "Rh2": "8 Rh (2 at 2.68, 4 at 2.70 and 2 at 2.72 Å), 2 Mo at 2.69 Å and 2 Ti at 2.72 Å [cuboctahedron]"}, "shortest_distances_of_other_pairs_Å": {"Ti–Mo": 3.82, "Ti–Ti": 3.83, "Mo–Mo": 3.83}, "lowest_mixture_of_other_formulas": [{"formula": "Ti2MoRh9", "space_group": "P4/mmm", "share_of_atoms": 0.75, "formation_energy_eV_per_atom": -0.543, "structure_is_from": "Alexandria"}, {"formula": "MoRh3", "space_group": "P6_3/mmc", "share_of_atoms": 0.25, "formation_energy_eV_per_atom": -0.262, "structure_is_from": "the Materials Project"}], "energy_above_that_mixture_meV_per_atom": -5}, "structure": {"cell": {"a": 5.404, "c": 3.828}, "sites": [["Ti", "1a", 0, 0, 0], ["Mo", "1c", 0.5, 0.5, 0], ["Rh", "2f", 0, 0.5, 0], ["Rh", "4k", 0.252, 0.252, 0.5]], "relaxed_in": "r²SCAN", "before_relaxation": {"source": "a calculated one from the Alexandria database", "space_group": "P4/mmm", "cell": {"a": 5.454, "c": 3.861}, "sites": [["Ti", "1a", 0, 0, 0], ["Mo", "1c", 0.5, 0.5, 0], ["Rh", "2f", 0, 0.5, 0], ["Rh", "4k", 0.252, 0.252, 0.5]]}}, "notes_on_the_results": {"notes": ["The relaxed crystal is itself among the listed phases, one from Alexandria.", "No lower state came from starting with parallel spins."]}, "run_times": {"relaxation_and_ground_state": ["The learned potential PET-MAD, first guess at the structure, which DFT may not use (8 atoms): 15 s on 4 vCPUs (AMD EPYC).", "r²SCAN single point, 5 runs (8 atoms): from 8 s (300 k-points, light settings) to 15 s (784 k-points) on 4 vCPUs, summing to 57 s.", "r²SCAN relaxation (8 atoms, 320 k-points, 3 steps): 13 s on 4 vCPUs (AMD EPYC).", "r²SCAN single point with band energies (8 atoms, 350 k-points, bands at 198 k-points): 16 s on 4 vCPUs (AMD EPYC).", "Together these used 6.7 vCPU-minutes."]}}